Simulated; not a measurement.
{"formula": "YBi2O4I", "space_group": "P4/mmm", "property": "quasiparticle band gap", "method": {"name": "G₀W₀ from r²SCAN, without phonons or spin–orbit coupling, but for the values that name the coupling", "program": "dft", "known_error": "In our tests on nine simple compounds of Tl, Pb or Bi, G₀W₀ from r²SCAN was 0.3 eV too wide on average with spin–orbit coupling."}, "notes": ["For the gap with spin–orbit coupling, each band edge is moved as the coupling moves it in r²SCAN.", "Excitons absorb light below this gap: by some tens of meV in a covalent semiconductor, by up to several tenths of an eV in an oxide, and by 1 to 4 eV where molecular ions or separate groups, such as NO₂⁻ or VO₄³⁻, hold them.", "The DFT code gives the quasiparticle levels, and our own scripts extrapolate them in plane waves and k-points and interpolate them onto a denser mesh of k-points."], "caution": "Some of these results are doubtful; see the notes after them.", "structure": {"cell": {"a": 3.91, "c": 9.681}, "sites": [["Y", "1a", 0, 0, 0], ["Bi", "2h", 0.5, 0.5, 0.2545], ["O", "4i", 0, 0.5, 0.1418], ["I", "1b", 0, 0, 0.5]], "relaxed_in": "r²SCAN", "starting_structure": "a measured one from the Crystallography Open Database"}, "values": {"band_gap_eV": 2.71, "gap_type": "indirect", "valence_top_at": "X", "conduction_bottom_at": "Γ", "least_direct_gap_eV": 3.23, "least_direct_gap_at": "Γ", "numerical_error_eV": 0.06, "quasiparticle_weight_at_valence_top": 0.79, "quasiparticle_weight_at_conduction_bottom": 0.82, "gap_between_the_same_states_in_r²SCAN_eV": 1.76, "gap_between_the_same_states_with_bare_exchange_eV": 7.7, "band_gap_with_spin_orbit_eV": 2.29, "least_direct_gap_with_spin_orbit_eV": 2.56}, "ground_state": {"method": "r²SCAN", "program": "dft", "energy_above_hull_meV_per_atom": 0, "band_gap_eV": 1.76, "band_gap_with_spin_orbit_eV": 1.34, "magnetic_order": "none"}, "notes_on_the_results": {"notes": ["Those differ slightly, which adds to the error of any difference between the runs, and can by itself fail a check.", "On 64 k-points, with the screening and the empty bands cut off at 100 eV, G₀W₀'s gap is an unconverged 2.61 eV. Extrapolating the mesh, from 16 and 64 points, changes that by +0.03 eV. Extrapolating the basis, by runs with harder PAW files and cutoffs of up to 260 eV on a coarser mesh, and by a remainder that is fitted to higher cutoffs in small cells, changes it by +0.07 eV. The numerical error is about ±0.06 eV, mostly from the basis."]}, "run_times": {"this_property": ["G₀W₀@r²SCAN quasiparticle energies with their ground state, 3 runs (8 atoms, 377 bands, 100 eV screening cutoff): from 14 s (4 k-points) to 54 s (64 k-points) on 4 vCPUs (Intel Xeon), summing to 86 s.", "G₀W₀@r²SCAN quasiparticle energies with their ground state, 3 runs (8 atoms, 4 k-points): from 69 s (411 bands, 105 eV screening cutoff) to 7.9 min (1,458 bands, 260 eV screening cutoff) on 4 vCPUs (Intel Xeon), summing to 12 min.", "r²SCAN single point with band energies (8 atoms, 64 k-points, bands at 6 k-points): 9 s on 4 vCPUs (Intel Xeon).", "r²SCAN+SOC single point with band energies (8 atoms, 64 k-points, with a search for the band edges over many further k-points): 15 s on 16 vCPUs (Intel Xeon).", "Together these used 58 vCPU-minutes."]}}